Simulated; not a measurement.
{"formula": "Cr3Nb6O11", "space_group": "P-3m1", "property": "orbital make-up of the electronic states", "method": {"name": "r²SCAN+U (U = 1 eV on Cr), with Löwdin's projections of the states", "program": "our DFT code", "known_error": "In our tests on eleven compounds of Cr to Ni, VASP's U, which acts on other orbitals than our DFT code's, gave the d states 1 to 9 points more of the valence edge, in one made the lowest empty state another band's, and moved the d states' centre up by up to 0.4 eV and the anion's p down by up to 0.6 in the five where those were compared, while another choice of orbitals often changes a share by 10 to 60% of itself."}, "notes": ["Our DFT code projects the states on free atoms' orbitals, made orthogonal by Löwdin's method, and our own script averages over energy, so counts and shares are approximate.", "A shell's centre is the mean energy of the middle 80% of its filled states, over all its element's atoms, and its marks are the means around their 10% and 90% points. Its count includes its share of the bonds, so a formally empty shell has one too.", "What a shell has below the lowest energy that is counted, as in the 2s bands of N, O and F, is left out, so its count can be short.", "Energies are from the Fermi level, and states are counted down to −12 eV. A shell may have gaps between its marks, so its centre is a mean and needn't be a level. Weight in a distant band can pull a mark far out, and the centre too.", "The U lowers the filled states of the shell that it acts on and raises the empty ones, so these figures depend on its size.", "Densities of states are of both spins, and are converged to about 5%, except beside narrow peaks and in dips. Those at the Fermi level are averaged over about 0.1 eV, so beside a steep edge they take in its tail.", "The rest of the states lies in shells that aren't named, such as most elements' outer s, or in no orbital, as between the atoms. Most metals' empty p shells aren't projected on, so their neighbours' counts and shares take in part of that weight.", "The remaining notes are on the crystal's structure and ground state.", "r²SCAN+U can choose the wrong magnetic order, or give one to a crystal that really has none."], "caution": "The crystal's structure or ground state is in some doubt; see the notes after the results.", "structure": {"cell": {"a": 6.118, "c": 7.433}, "sites": [["Cr", "1a", 0, 0, 0], ["Cr", "2d", "1/3", "2/3", 0.0659], ["Nb", "6i", 0.1536, 0.8464, 0.6497], ["O", "2d", "1/3", "2/3", 0.8037], ["O", "3f", 0.5, 0, 0.5], ["O", "6i", 0.1486, 0.8514, 0.1654]], "relaxed_in": "r²SCAN+U (U = 1 eV on Cr)", "starting_structure": "a guess, made by putting other elements into another crystal's structure, and relaxing or resizing it with learned potentials"}, "values": {"filled_shells": {"Cr 3d": {"electrons_per_atom": 4.3, "centre_eV": -3.18, "lower_mark_eV": -7.1, "upper_mark_eV": -1.0}, "Nb 4d": {"electrons_per_atom": 3.4, "centre_eV": -3.68, "lower_mark_eV": -7.8, "upper_mark_eV": -1.0}, "O 2p": {"electrons_per_atom": 5.0, "centre_eV": -6.24, "lower_mark_eV": -7.9, "upper_mark_eV": -4.2}}, "states_at_the_fermi_level_per_eV_per_atom": 0.22, "mean_states_per_eV_per_atom_in_ranges_from_the_fermi_level": {"−1.5 to 0 eV": 0.34, "−0.3 to 0 eV": 0.16, "0 to 0.3 eV": 0.32, "0 to 1.5 eV": 0.35}, "shares_at_the_fermi_level_percent": {"Cr 3d": 45, "Nb 4d": 34, "O 2p": 13, "the rest": 7}, "states_at_the_fermi_level_per_eV_per_atom_of_its_element": {"Cr 3d": 0.67, "Nb 4d": 0.26, "O 2p": 0.052}}, "ground_state": {"method": "r²SCAN+U", "program": "our DFT code", "energy_above_hull_meV_per_atom": 90, "magnetic_order": "ferrimagnetic", "kind_of_order_is_decided_in_this_method": false}, "notes_on_the_results": {"notes": ["Within 1.5 eV of the Fermi level the density of states, per eV and atom and averaged over about 0.1 eV, is highest (0.71) at the upper end of that range. Within 1.5 eV of the Fermi level it is lowest (0.011) at −0.45 eV.", "The remaining notes are on the crystal's structure and ground state.", "The lowest calculated mixture of competing phases rests on the fitted energy of Cr, with which that metal's compounds are usually off by 0.1 eV for each of its atoms, and seldom by over 0.3. Alloys and other metal-rich compounds of Cr are left out in r²SCAN+U, and one of them might lower the mixture.", "The magnetic order is undecided, since the lowest states are too close to rank with confidence.", "The electrons with a U may settle in several states, and this is the lowest that a search found in this cell.", "The crystal comes out as a metal with its U, which suits insulators: a U favours moments, and an order of charges or orbitals that would open a gap can be missed."]}, "run_times": {"this_property": ["Our DFT code, r²SCAN+U single point with density of states (20 atoms, 245 k-points, 1,521-point k-mesh for the density of states, spin-polarised): 72 s on 16 vCPUs (AMD EPYC)."]}}